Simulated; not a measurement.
{"property": "core-level binding energies and their shifts (XPS)", "surface": "bare Ir(111)", "species": "AlMe2(OiPr) (isopropoxodimethylaluminium), adsorbed whole. Its Al is bonded to 2 Ir of the surface; 1 of its C is bonded to 1 Ir of the surface; its O is bonded to 1 Ir of the surface.", "structure_from": "r²SCAN+rVV10 in our DFT code relaxed it, after a search with a learned potential. It's the lowest structure found in which the adsorbate stays whole, and its reactions, which may lead lower, weren't searched for. In that functional it lies at -2.92 eV from the clean slab and the free adsorbate.", "series": ["Core levels after adsorption of compounds of Al on bare Ir(111), changing the ligands", "Core levels after adsorption of AlMe2(OiPr) on the close-packed faces of bare metals, changing the metal"], "slab": "The slab was cut from the bulk crystal, with 4 atomic layers. The lowest 2 are held at the bulk's places. Here its cell has 64 Ir, Al, 5 C, 13 H and O in all, on 1.02 nm², which makes 0.98 of the added species per nm².", "definition": "A binding energy is the energy that takes one electron out of that atom's core shell, with the other electrons relaxed and the nuclei held, as in the main line of an X-ray photoelectron spectrum (XPS). It counts from the Fermi level. For a shift from a gas, the clean face's work function is added. A shift is this line less the other, so that a positive one is a higher binding energy. Its initial-state part is the change in the depth of the shell's Kohn–Sham level without a hole, and its final-state part is the rest, which is negative where the hole is better screened. Satellites, multiplets and vibrations are left out.", "method": "Plane-wave PAW DFT in VASP 6.6.1, in r²SCAN, RPBE and PBEsol, all on that one structure, with a cutoff of 450 eV, real-space projectors, Gaussian smearing of 0.15 eV, a shifted 3×3 mesh, and the Coulomb kernel cut off across the vacuum. The PAW files are Ir, Al_GW, C, H and O. Each energy is the difference of two self-consistent total energies, with and without the hole (ΔSCF). The hole is spherical and has no spin, and the rest of the core is frozen. The runs have no spin. The electron goes to the Fermi level. Our own classical correction, for a charge and its mirror image with the calculated dipole, takes out the repulsion of the hole's periodic images. Charges are Bader's, from critic2, and count the hole's own. They're only a rough guide to a shift, since a hole makes its atom's basin swell, and the border between two atoms of one element moves easily. So a species' gain of Bader electrons overstates what the hole draws from the slab, most of all where its atom is bonded to the surface. A bond here is a distance within about 0.4 Å of the sum of two covalent radii.", "scale": "The calculation gives only differences, so each functional is made to match one measured line of each element, which no shift depends on: Al 2p3/2 at 72.7 eV from the Fermi level in aluminium (as given by Preobrajenski et al., 2021); O 1s at 539.9 eV in H2O gas (as given by Ozaki et al., 2016); C 1s at 290.84 eV in CH4 gas (as given by Wang and Chong, 2025); Ir 4f7/2 at 60.8 eV from the Fermi level in iridium (as given by the X-Ray Data Booklet).", "known_errors": "Our lab check was on faces of metals, clean and with atoms or small molecules. r²SCAN missed 19 measured shifts of the substrate's own top atoms by 0.07 eV on average, or 20% of their mean size (RPBE by 0.06 eV and PBEsol by 0.06 eV), and by 0.1 at most, and had the right sign in 15 of the 15 of 0.2 eV or more. It missed 34 binding energies by 0.20 eV on average, or 0.05% (RPBE by 0.26 eV and PBEsol by 0.27 eV), and by 0.7 at most. In a change of those from one species or surface to another it missed by 0.29 eV, or 23% of the changes' mean size. That met our own marks. It had no case like this one, with such a species on this sort of substrate, so these values' errors may be larger. The scale of Al is set in a metallic crystal, and carries over to other materials less well. On such scales r²SCAN's binding energies of gases were off from measurements by -0.1 to +0.1 eV for Sn, -1.2 to -0.3 eV for Ti, -1.1 to -0.3 eV for Cr, +0.3 to +0.4 eV for Fe and +0.2 to +0.9 eV for Co (at most 0.3%), and no other element was tested. A distance between such a line and another element's has that error too, and shifts between like compounds should be surer. On the molecules by which we chose the PAW files, r²SCAN's shifts differed on average from those of all-electron PySCF, whose whole core relaxes, by 0.15 eV for Al (6%; 6 molecules; 0.09 eV in the final-state part alone), 0.03 eV for O (2%; 8 molecules; 0.05 eV in the final-state part alone) and 0.05 eV for C (1%; 10 molecules; 0.03 eV in the final-state part alone). No all-electron calculation has tested the frozen core of Ir. In tests on Al, Cu or Ru, a line moved by 0.02 eV on average and 0.07 at most with the holes twice as far apart, at the same coverage (6 holes, in PBEsol); by 0.01 eV on average and 0.02 at most with a finer k-mesh (6 holes, in PBEsol); by 0.04 eV on average and 0.14 at most with a cutoff of 600 eV and exact projectors (6 holes, in r²SCAN). At the top of a tall species the holes' distance moved one by 0.11 eV. No thicker slab of a metal was tested. No shift of a surface species from a free molecule was checked against measurements, and such a one also has the error of the face's vacuum level. The lines are for this coverage, and include the field of the species in the other cells. In three PBEsol tests outside metals, a quarter of the coverage moved a line by 0.14 to 0.37 eV, or 14 to 27% of the species' change to the vacuum level. A line also depends on its structure: bonds 0.02 Å shorter moved one molecule's Hf 4f by 0.22 eV.", "doubts_on_the_structure": ["It counts as whole, but has 1 Al–C bond stretched by over 18%, and so has gone part of the way to a reaction."], "substrate": {"about": "Its own lines are of a hole in a supercell of 64 atoms of the bulk crystal, at the slab's calculated lattice. The scales' crystals have lattices of their own, so even a pure metal's line can differ a little from the one that sets its scale.", "binding_energy_eV": {"Ir 4f7/2": {"r²SCAN": 60.81, "RPBE": 60.81, "PBEsol": 60.81}}, "clean_face's_work_function_eV": {"r²SCAN": 5.56, "RPBE": 5.35, "PBEsol": 5.64}, "work_function_with_the_species_in_r²SCAN_eV": 4.54}, "lines": [{"line": "Al 2p3/2", "atom": "Al1", "which_is": "Al in AlMe2(OiPr), bonded to O and 2 C, and to 2 Ir of the surface", "atoms_like_it_with_itself": 1, "bond_lengths_ang": {"O": [1.8], "C": [1.95, 2.32], "surface Ir": [2.47, 2.61]}, "height_over_the_clean_face's_outermost_heavy_atom_ang": 2.1, "binding_energy_eV": {"r²SCAN": 72.88, "RPBE": 72.92, "PBEsol": 72.83}, "shifts": [{"from": "free AlMe2(OiPr)'s Al bonded to O and 2 C", "eV": {"r²SCAN": -0.99, "RPBE": -1.07, "PBEsol": -0.9}, "initial-state_part_in_r²SCAN_eV": 1.75, "final-state_part_in_r²SCAN_eV": -2.74}], "in_r²SCAN": {"bader_charge_without_and_with_the_hole_e": [2.28, 1.97], "species'_gain_of_bader_electrons_with_the_hole": 1.12, "correction_for_the_hole's_images_already_included_eV": -0.02}}, {"line": "O 1s", "atom": "O2", "which_is": "O in AlMe2(OiPr), bonded to C and Al, and to Ir of the surface", "atoms_like_it_with_itself": 1, "bond_lengths_ang": {"C": [1.44], "Al": [1.8], "surface Ir": [2.15]}, "height_over_the_clean_face's_outermost_heavy_atom_ang": 2.2, "binding_energy_eV": {"r²SCAN": 531.03, "RPBE": 531.05, "PBEsol": 531.2}, "shifts": [{"from": "free AlMe2(OiPr)'s O bonded to C and Al", "eV": {"r²SCAN": -0.21, "RPBE": -0.3, "PBEsol": -0.08}, "initial-state_part_in_r²SCAN_eV": 2.59, "final-state_part_in_r²SCAN_eV": -2.8}], "in_r²SCAN": {"bader_charge_without_and_with_the_hole_e": [-1.27, -0.79], "species'_gain_of_bader_electrons_with_the_hole": 0.5, "correction_for_the_hole's_images_already_included_eV": -0.03}}, {"line": "C 1s", "atom": "C3", "which_is": "C in AlMe2(OiPr), bonded to 3 H and Al, and to Ir of the surface", "atoms_like_it_with_itself": 1, "bond_lengths_ang": {"H": [1.09, 1.1, 1.11], "Al": [2.32], "surface Ir": [2.16]}, "height_over_the_clean_face's_outermost_heavy_atom_ang": 2.3, "binding_energy_eV": {"r²SCAN": 283.6, "RPBE": 283.69, "PBEsol": 283.7}, "shifts": [{"from": "free AlMe2(OiPr)'s C bonded to 3 H and Al", "eV": {"r²SCAN": -0.37, "RPBE": -0.49, "PBEsol": -0.29}, "initial-state_part_in_r²SCAN_eV": 2.59, "final-state_part_in_r²SCAN_eV": -2.96}], "in_r²SCAN": {"bader_charge_without_and_with_the_hole_e": [-0.37, -1.2], "species'_gain_of_bader_electrons_with_the_hole": 0.68, "correction_for_the_hole's_images_already_included_eV": -0.02}}, {"line": "C 1s", "atom": "C4", "which_is": "C in AlMe2(OiPr), bonded to H, O and 2 C", "atoms_like_it_with_itself": 1, "bond_lengths_ang": {"H": [1.11], "O": [1.44], "C": [1.51, 1.51]}, "height_over_the_clean_face's_outermost_heavy_atom_ang": 3.0, "binding_energy_eV": {"r²SCAN": 285.62, "RPBE": 285.63, "PBEsol": 285.64}, "shifts": [{"from": "free AlMe2(OiPr)'s C bonded to H, O and 2 C", "eV": {"r²SCAN": -0.71, "RPBE": -0.81, "PBEsol": -0.65}, "initial-state_part_in_r²SCAN_eV": 1.59, "final-state_part_in_r²SCAN_eV": -2.3}], "in_r²SCAN": {"bader_charge_without_and_with_the_hole_e": [0.47, -0.57], "species'_gain_of_bader_electrons_with_the_hole": 0.47, "correction_for_the_hole's_images_already_included_eV": -0.07}}, {"line": "C 1s", "atom": "C5", "which_is": "C in AlMe2(OiPr), bonded to 3 H and Al", "atoms_like_it_with_itself": 1, "bond_lengths_ang": {"H": [1.09, 1.09, 1.09], "Al": [1.95]}, "height_over_the_clean_face's_outermost_heavy_atom_ang": 3.7, "binding_energy_eV": {"r²SCAN": 283.07, "RPBE": 283.2, "PBEsol": 283.18}, "shifts": [{"from": "free AlMe2(OiPr)'s C bonded to 3 H and Al (the one at 289.62 eV in r²SCAN, 1.95 Å from its heavy neighbour)", "eV": {"r²SCAN": -0.99, "RPBE": -1.06, "PBEsol": -0.89}, "initial-state_part_in_r²SCAN_eV": 0.92, "final-state_part_in_r²SCAN_eV": -1.91}], "in_r²SCAN": {"bader_charge_without_and_with_the_hole_e": [-0.74, -1.36], "species'_gain_of_bader_electrons_with_the_hole": 0.46, "correction_for_the_hole's_images_already_included_eV": -0.16}}, {"line": "C 1s", "atom": "C6", "which_is": "C in AlMe2(OiPr), bonded to 3 H and C", "atoms_like_it_with_itself": 2, "bond_lengths_ang": {"H": [1.09, 1.09, 1.09], "C": [1.51]}, "height_over_the_clean_face's_outermost_heavy_atom_ang": 3.7, "binding_energy_eV": {"r²SCAN": 284.31, "RPBE": 284.39, "PBEsol": 284.29}, "shifts": [{"from": "free AlMe2(OiPr)'s C bonded to 3 H and C", "eV": {"r²SCAN": -0.42, "RPBE": -0.51, "PBEsol": -0.38}, "initial-state_part_in_r²SCAN_eV": 1.36, "final-state_part_in_r²SCAN_eV": -1.78}], "in_r²SCAN": {"bader_charge_without_and_with_the_hole_e": [-0.01, -1.1], "species'_gain_of_bader_electrons_with_the_hole": 0.4, "range_of_the_like_atoms'_initial-state_shifts_from_this_one_eV": [0.0, 0.08], "correction_for_the_hole's_images_already_included_eV": -0.16}}, {"line": "Ir 4f7/2", "atom": "Ir7", "which_is": "surface Ir bonded to 9 Ir, and to C and Al of the species", "atoms_like_it_with_itself": 1, "bond_lengths_ang": {"Ir": "2.70 to 2.84", "species C": [2.16], "species Al": [2.61]}, "height_over_the_clean_face's_outermost_heavy_atom_ang": 0.2, "binding_energy_eV": {"r²SCAN": 60.55, "RPBE": 60.54, "PBEsol": 60.53}, "shifts": [{"from": "the substrate's own line", "eV": {"r²SCAN": -0.26, "RPBE": -0.27, "PBEsol": -0.28}, "initial-state_part_in_r²SCAN_eV": -0.45, "final-state_part_in_r²SCAN_eV": 0.19}], "in_r²SCAN": {"bader_charge_without_and_with_the_hole_e": [-0.17, -0.3], "correction_for_the_hole's_images_already_included_eV": 0.0}}, {"line": "Ir 4f7/2", "atom": "Ir8", "which_is": "surface Ir bonded to 9 Ir, and to O of the species", "atoms_like_it_with_itself": 1, "bond_lengths_ang": {"Ir": "2.67 to 2.80", "species O": [2.15]}, "height_over_the_clean_face's_outermost_heavy_atom_ang": 0.1, "binding_energy_eV": {"r²SCAN": 60.73, "RPBE": 60.72, "PBEsol": 60.73}, "shifts": [{"from": "the substrate's own line", "eV": {"r²SCAN": -0.08, "RPBE": -0.09, "PBEsol": -0.08}, "initial-state_part_in_r²SCAN_eV": -0.11, "final-state_part_in_r²SCAN_eV": 0.03}], "in_r²SCAN": {"bader_charge_without_and_with_the_hole_e": [0.12, -0.04], "correction_for_the_hole's_images_already_included_eV": 0.0}}, {"line": "Ir 4f7/2", "atom": "Ir9", "which_is": "surface Ir bonded to 9 Ir, and to Al of the species", "atoms_like_it_with_itself": 1, "bond_lengths_ang": {"Ir": "2.65 to 2.82", "species Al": [2.47]}, "height_over_the_clean_face's_outermost_heavy_atom_ang": 0.0, "binding_energy_eV": {"r²SCAN": 60.29, "RPBE": 60.29, "PBEsol": 60.29}, "shifts": [{"from": "the substrate's own line", "eV": {"r²SCAN": -0.52, "RPBE": -0.51, "PBEsol": -0.51}, "initial-state_part_in_r²SCAN_eV": -0.62, "final-state_part_in_r²SCAN_eV": 0.1}], "in_r²SCAN": {"bader_charge_without_and_with_the_hole_e": [-0.54, -0.64], "correction_for_the_hole's_images_already_included_eV": 0.0}}], "agreement_of_the_functionals": {"shifts_whose_sign_they_agree_on": 7, "shifts_whose_sign_they_disagree_on": 0, "other_shifts_within_0.1_eV_of_zero_in_one_or_more": 2, "their_mean_span": "0.12 eV, or 24% of the shifts' mean size"}, "clean_face's_top_atoms'_binding_energies_in_r²SCAN_eV": ["Ir bonded to 9 Ir, 0.0 Å deep: 60.34", "Ir bonded to 12 Ir, 2.2 Å deep: 60.96"], "structure": {"about": "In Å, with z along the outward normal. The atoms with lines are numbered, and the rest of the species and the slab's nearest atoms follow.", "cell_ang": [[10.844, 0.0, 0.0], [-5.422, 9.391, 0.0], [0.0, 0.0, 22.0]], "atoms": ["Al1 0.00 0.00 0.00", "O2 -1.64 -0.74 0.05", "C3 -0.61 2.23 0.15", "C4 -2.37 -1.69 0.83", "C5 1.11 -0.08 1.60", "C6 -3.52 -0.98 1.51", "Ir7 -0.38 1.71 -1.94", "Ir8 -1.77 -0.70 -2.09", "Ir9 1.04 -0.72 -2.13", "H 0.33 2.46 0.65", "H -1.23 1.57 0.79", "H -1.20 3.16 0.16", "H 1.98 0.56 1.47", "H 1.48 -1.10 1.76", "H 0.59 0.23 2.51", "C -1.44 -2.44 1.77", "H -4.14 -1.69 2.05", "H -4.14 -0.47 0.77", "H -3.14 -0.24 2.22", "H -2.79 -2.43 0.11", "H -0.64 -2.92 1.20", "H -1.00 -1.76 2.50", "H -2.00 -3.21 2.30", "Ir -3.09 -3.05 -2.15", "Ir -1.73 4.04 -2.17", "Ir 2.34 -3.03 -2.15", "Ir 3.70 -0.69 -2.15", "Ir -3.05 0.09 -4.29", "Ir -1.71 -2.23 -4.30", "Ir 0.99 -2.24 -4.33", "Ir -0.36 0.11 -4.27", "Ir -4.46 -0.68 -2.16", "Ir 2.34 0.11 -4.34", "Ir 1.00 4.03 -2.16", "Ir -0.35 -3.06 -2.16", "Ir 2.36 1.66 -2.15", "Ir -3.12 1.68 -2.16", "Ir -1.71 2.43 -4.30", "Ir 0.98 2.43 -4.30"]}, "run_times": ["the ground state of a slab in VASP, in PBEsol and then RPBE and then r²SCAN (84 atoms): 1,541 s on 16 vCPUs (AMD EPYC).", "a core hole of a slab in VASP, in PBEsol and then RPBE and then r²SCAN, 9 runs (84 atoms): 1,895 to 3,236 s each on 16 vCPUs (AMD EPYC, Intel Xeon)."]}